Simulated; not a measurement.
{"formula": "SrPt3O6", "space_group": "Cmmm", "property": "relaxed structure and formation energy", "method": {"name": "r²SCAN", "program": "our DFT code", "known_error": "On oxides and halides in our tests, it missed measured formation enthalpies by 0.07 eV per atom and volumes by 1% on average. Its competing phases and elements may have used any of our builds. Put on one zero, their energies agreed within 0.13 meV per atom in nine of ten, but about one magnetic run in fifty ended in another state."}, "notes": ["A learned potential took the relaxation's first steps, and DFT finished it. No distortion of lower symmetry was looked for, except any that an order of spins or orbitals brings, so the crystal may be unstable against one.", "The values with spin–orbit coupling rest on a further run, with no atom moved. All the others leave it out. In our tests on six compounds, our DFT code and VASP differed by 0.01 eV per atom on average in the coupling's effect on the formation energy.", "The hull is built from a list of measured and predicted phases of these elements, in the same method. Most of those were relaxed by a learned potential and then loosely by DFT, which in a few left the potential's cell as it was.", "In our tests the cohesive energies of 22 transition metals missed by 0.4 eV per atom on average, and a compound carries its elements' errors in proportion.", "A label such as Pt1 counts that element's sites, in the structure's order.", "The formation energy is relative to fcc Sr (ferromagnetic in r²SCAN, unlike the real metal; the moments lower that metal by about 8 meV per Sr atom), fcc Pt and O₂ molecules.", "Our list of phases has no other structure of this formula, so none was compared."], "caution": "Some of these results are doubtful; see the notes after them.", "values": {"formation_energy_eV_per_atom": -1.174, "energy_above_hull_meV_per_atom": 27, "cohesive_energy_eV_per_atom": 4.76, "band_gap_eV": 0.12, "gap_is_direct": true, "least_direct_gap_eV": 0.12, "density_g_per_cm3": 10.33, "volume_Å3_per_atom": 12.36, "magnetic_order": "none", "formation_energy_with_spin_orbit_eV_per_atom": -1.19, "band_gap_with_spin_orbit_eV": 0.12, "least_direct_gap_with_spin_orbit_eV": 0.13, "dimensions_of_bonding": 3, "is_polar": false, "nearest_neighbours_Å": {"Pt–O": 2.0, "Sr–O": 2.41}, "neighbours": {"Sr": "8 O (4 at 2.41 and 4 at 2.59 Å)", "Pt1": "4 O at 2.01 Å [PtO₄ square, angles 86 to 94°]", "Pt2": "6 O (2 at 2.00 and 4 at 2.06 Å) [PtO₆ octahedron, angles 76 to 104°]", "O1": "2 Pt at 2.00 Å (132° apart) and 2 Sr at 2.41 Å", "O2": "3 Pt (1 at 2.01 and 2 at 2.06 Å) and 1 Sr at 2.59 Å"}, "shortest_distances_of_other_pairs_Å": {"Sr–Sr": 3.25, "Pt–Pt": 3.25, "Sr–Pt": 3.57}, "lowest_mixture_of_other_formulas": [{"formula": "SrPt2O4", "space_group": "P-1", "share_of_atoms": 0.7, "formation_energy_eV_per_atom": -1.447, "structure_is_by_analogy": true}, {"formula": "PtO2", "space_group": "Pnnm", "share_of_atoms": 0.3, "formation_energy_eV_per_atom": -0.625, "structure_is_from": "the Materials Project"}], "energy_above_that_mixture_meV_per_atom": 27}, "structure": {"cell": {"a": 7.333, "b": 10.387, "c": 3.245}, "sites": [["Sr", "2a", 0, 0, 0], ["Pt", "2b", 0.5, 0, 0], ["Pt", "4f", 0.25, 0.25, 0.5], ["O", "4j", 0, 0.1721, 0.5], ["O", "8p", 0.2008, 0.3679, 0]], "relaxed_in": "r²SCAN", "before_relaxation": {"source": "a calculated one, made by putting other elements into a structure from the Materials Project or the Crystallography Open Database and relaxing it with the learned potential PET-OMat", "space_group": "Cmmm", "cell": {"a": 7.363, "b": 10.45, "c": 3.323}, "sites": [["Sr", "2a", 0, 0, 0], ["Pt", "2b", 0.5, 0, 0], ["Pt", "4f", 0.25, 0.25, 0.5], ["O", "4j", 0, 0.1706, 0.5], ["O", "8p", 0.2003, 0.3676, 0]]}}, "notes_on_the_results": {"notes": ["With a gap as narrow as this crystal's, r²SCAN can put the wrong valley lowest, as it does in Ge.", "Through its 8 O, Sr shares edges with 2 Sr and 10 Pt. Through its 4 O, Pt1 shares edges with 2 Sr, and corners with 8 Pt (Pt–O–Pt 122°). Through its 6 O, Pt2 shares edges with 4 Sr and 2 Pt, and corners with 6 Pt (Pt–O–Pt 122 to 132°).", "The relaxed crystal is itself among the listed phases, one built by analogy with a form of MgPt₃O₆.", "No moments survive from a start with parallel spins.", "The band gap is direct, at the zone-boundary point k = (0, 1, 0.5). Here k is in the reciprocal axes of the conventional cell.", "Spin–orbit coupling changes the gap by at most a third, and on average narrows the direct gaps by under a third of the least one, so the bands are taken not to be inverted by it.", "In r²SCAN, a gap as narrow as this crystal's is often half the real one, or less."]}, "run_times": {"relaxation_and_ground_state": ["The learned potential PET-MAD, first guess at the structure, which DFT may not use (10 atoms): 9 s on 4 vCPUs (Intel Xeon).", "Our DFT code, r²SCAN single point, 6 runs (10 atoms): from 5 s (105 k-points, spin-polarised) to 20 s (96 k-points) on 4 vCPUs, summing to 60 s.", "Our DFT code, r²SCAN relaxation (10 atoms, 144 k-points, 5 steps): 7 s on 4 vCPUs (AMD EPYC 9R45).", "Our DFT code, r²SCAN single point with band energies, 3 runs (10 atoms, 168 k-points): from 6 s (bands at 7 k-points) to 18 s (bands at 185 k-points) on 4 vCPUs, summing to 31 s.", "Our DFT code, r²SCAN+SOC single point with band energies, 2 runs (10 atoms, 96 k-points): 13 s (bands at 9 k-points) and 19 s (with a search for the band edges over many further k-points) on 4 vCPUs (Intel Xeon).", "Together these used 9.3 vCPU-minutes."]}}